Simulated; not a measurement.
{"formula": "K3AgF6", "space_group": "P2_1/c", "property": "lattice thermal conductivity", "of": {"temperature_K": 300}, "method": {"name": "harmonic phonons by finite displacements in r²SCAN", "program": "Our DFT code for the forces and phonopy 4.13 for the interpolation, with our own scripts for the force constants and sums", "known_error": "In our tests of r²SCAN, 11 of 136 crystals with a measured structure had an imaginary mode, and in 7 crystals whose lowest mode was at 20i to 73i cm⁻¹, VASP's lay within 9 cm⁻¹ of it."}, "notes": ["Wavevectors q are in the reciprocal axes of the conventional cell.", "The remaining notes are on the crystal's structure and ground state.", "r²SCAN can choose the wrong magnetic order, or give one to a crystal that really has none."], "caution": "Some of these results are doubtful; see the notes after them.", "values": {"conductivity_W_per_m_K": null}, "structure": {"cell": {"a": 6.149, "b": 6.458, "c": 10.684, "beta": 124.81}, "sites": [["K", "2a", 0, 0, 0], ["K", "4e", 0.2281, 0.0594, 0.7474], ["Ag", "2d", 0.5, 0, 0.5], ["F", "4e", 0.1785, 0.1773, 0.4514], ["F", "4e", 0.2645, 0.7347, 0.4334], ["F", "4e", 0.3879, 0.0495, 0.2786]], "relaxed_in": "r²SCAN", "starting_structure": "a calculated one from the Alexandria database"}, "ground_state": {"method": "r²SCAN", "program": "our DFT code", "energy_above_hull_meV_per_atom": 0, "magnetic_order": "ferromagnetic", "kind_of_order_is_decided_in_this_method": false}, "notes_on_the_results": {"notes": ["No conductivity was calculated, since the Boltzmann equation needs every phonon to be real.", "There are imaginary modes at 1 of the 8 wavevectors that were calculated. The lowest calculated mode is 29i cm⁻¹ at q = (1/2, 0, 0). It has 60% of its kinetic energy on F and 40% on K. F moves furthest. So the crystal would distort at 0 K, unless zero-point motion prevents it. Heat can make such a structure stable, which harmonic phonons can't show.", "The remaining notes are on the crystal's structure and ground state.", "The magnetic order is undecided, since the lowest states are too close to rank with confidence.", "The gap depends on the order: in r²SCAN and on the same k-points, another state, with opposed spins and no net moment, has a gap that is 0.11 eV wider.", "Without a U, the gap in r²SCAN of a compound with moments on an open d shell can be several times too narrow."]}, "run_times": {"this_property": ["Our DFT code, r²SCAN single point, 146 runs (spin-polarised): from 15 s (20 atoms, 64 k-points) to 4.9 min (40 atoms, 32 k-points) on 16 vCPUs, summing to 2.7 h.", "Our DFT code, PBEsol+U single point, 2 runs (20 atoms, spin-polarised): 9 s (36 k-points) and 33 s (120 k-points) on 4 vCPUs.", "Our DFT code, PBEsol+U relaxation (20 atoms, 36 k-points, spin-polarised, 5 steps): 10 s on 16 vCPUs (AMD EPYC).", "Our DFT code, PBEsol+U single point with band energies, 2 runs (20 atoms, 120 k-points, spin-polarised): 37 s (bands at 55 k-points) and 38 s (bands at 86 k-points) on 16 vCPUs (Intel Xeon).", "Our DFT code, PBEsol+U DFPT permittivity and Born charges with their ground state (20 atoms, 48 k-points, further k-points of its own for the field's response, spin-polarised): 2.1 min on 4 vCPUs (AMD EPYC 9R45).", "phonopy, phonon spectrum and thermal properties from given force constants (20 atoms): 14 s on 4 vCPUs (Intel Xeon).", "phonopy, phonon density of states from given force constants (20 atoms): 4 s on 4 vCPUs (Intel Xeon).", "Together these used 44 vCPU-hours."]}}